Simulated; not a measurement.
{"series": "Core levels after adsorption of CHF3 on hydroxylated crystalline oxides", "what_changes": "the oxide", "about": "These values are gathered from the members' own records, and the series may have further members that aren't given here. A pair of members is compared in the methods that have both. The methods disagree on it if two put it in opposite orders, each by more than any stated margin, and it's otherwise too close to tell if one is within that margin. Signs are counted likewise. A percentage is null where the mean size is within the margin. Agreement between methods doesn't show that they're right.", "quantities": [{"quantity": "F 1s binding energy from the clean face's vacuum level, in eV", "methods_and_checks": ["Plane-wave PAW DFT in VASP 6.6.1, as the difference of total energies with and without a core hole, corrected on a surface for the hole's periodic images. Each functional takes the same structure, which r²SCAN+rVV10 in our DFT code relaxed, mostly from a learned potential's proposal. Each element's binding energies are tied to one measured line, so the functionals' agreement on their size shows little, and it's their changes between members that test them. The runs have a frozen core, and on our test molecules r²SCAN's 2p shifts of Al, Si, P and S were on average 6 to 7% larger than all-electron PySCF's, by up to 0.6 eV, and some metals' were off by as large a share or more. A small shift whose initial- and final-state parts nearly cancel can be off by a larger one. A member with unlike atoms of an element gives the sort that its note names. Unless the quantity names an element, that atom can be of another element from one member to the next, as the one that binds comes first. Outside metals each face has its own zero, its vacuum level, so a change of binding energy between faces includes that of their potentials, and spectra wouldn't show it as it stands. Members can differ in their site and coverage, and their own records have the known errors."], "members": [{"member": "hydroxylated monoclinic ZrO₂(-111), with 4.5 bridging OH per nm²", "note": "1s of F in CHF3, bonded to C, and to Zr of the surface; its sort is unchecked against measurements", "r²SCAN": 693.29, "HSE06": 693.3, "PBEsol": 693.18}, {"member": "hydroxylated monoclinic HfO₂(-111), with 2.3 terminal OH and 2.3 bridging OH per nm²", "note": "1s of F in CHF3, bonded to C, and to Hf of the surface; its sort is unchecked against measurements", "r²SCAN": 693.37, "HSE06": 693.37, "PBEsol": 693.26}], "agreement": {"margin": 0.1, "all methods": {"on_each_member's_sign": {"agree": 2, "disagree": 0}, "on_each_pair's_order": {"agree": 0, "disagree": 0, "too_close_to_tell": 1}}, "HSE06 against r²SCAN": {"on_each_member's_sign": {"agree": 2, "disagree": 0}, "on_each_pair's_order": {"agree": 0, "disagree": 0, "too_close_to_tell": 1}, "mean_difference": 0.005, "mean_absolute_difference_as_percent_of_the_mean_size": 0.0, "mean_absolute_difference_in_changes_between_members_as_percent_of_their_mean_size": null}, "PBEsol against r²SCAN": {"on_each_member's_sign": {"agree": 2, "disagree": 0}, "on_each_pair's_order": {"agree": 0, "disagree": 0, "too_close_to_tell": 1}, "mean_difference": -0.11, "mean_absolute_difference_as_percent_of_the_mean_size": 0.0, "mean_absolute_difference_in_changes_between_members_as_percent_of_their_mean_size": null}}}, {"quantity": "shift from free CHF3's F bonded to C, in eV", "methods_and_checks": ["Plane-wave PAW DFT in VASP 6.6.1, as the difference of total energies with and without a core hole, corrected on a surface for the hole's periodic images. Each functional takes the same structure, which r²SCAN+rVV10 in our DFT code relaxed, mostly from a learned potential's proposal. Each element's binding energies are tied to one measured line, so the functionals' agreement on their size shows little, and it's their changes between members that test them. The runs have a frozen core, and on our test molecules r²SCAN's 2p shifts of Al, Si, P and S were on average 6 to 7% larger than all-electron PySCF's, by up to 0.6 eV, and some metals' were off by as large a share or more. A small shift whose initial- and final-state parts nearly cancel can be off by a larger one. A member with unlike atoms of an element gives the sort that its note names. Unless the quantity names an element, that atom can be of another element from one member to the next, as the one that binds comes first. Outside metals each face has its own zero, its vacuum level, so a change of binding energy between faces includes that of their potentials, and spectra wouldn't show it as it stands. Members can differ in their site and coverage, and their own records have the known errors."], "members": [{"member": "hydroxylated monoclinic ZrO₂(-111), with 4.5 bridging OH per nm²", "note": "1s of F in CHF3, bonded to C, and to Zr of the surface; counted from free CHF3's F bonded to C; its sort is unchecked against measurements", "r²SCAN": -1.27, "HSE06": -1.27, "PBEsol": -1.37}, {"member": "hydroxylated monoclinic HfO₂(-111), with 2.3 terminal OH and 2.3 bridging OH per nm²", "note": "1s of F in CHF3, bonded to C, and to Hf of the surface; counted from free CHF3's F bonded to C; its sort is unchecked against measurements", "r²SCAN": -1.19, "HSE06": -1.2, "PBEsol": -1.29}], "agreement": {"margin": 0.1, "all methods": {"on_each_member's_sign": {"agree": 2, "disagree": 0}, "on_each_pair's_order": {"agree": 0, "disagree": 0, "too_close_to_tell": 1}}, "HSE06 against r²SCAN": {"on_each_member's_sign": {"agree": 2, "disagree": 0}, "on_each_pair's_order": {"agree": 0, "disagree": 0, "too_close_to_tell": 1}, "mean_difference": -0.005, "mean_absolute_difference_as_percent_of_the_mean_size": 0.4, "mean_absolute_difference_in_changes_between_members_as_percent_of_their_mean_size": null}, "PBEsol against r²SCAN": {"on_each_member's_sign": {"agree": 2, "disagree": 0}, "on_each_pair's_order": {"agree": 0, "disagree": 0, "too_close_to_tell": 1}, "mean_difference": -0.1, "mean_absolute_difference_as_percent_of_the_mean_size": 8.1, "mean_absolute_difference_in_changes_between_members_as_percent_of_their_mean_size": null}}}, {"quantity": "C 1s binding energy from the clean face's vacuum level, in eV", "methods_and_checks": ["Plane-wave PAW DFT in VASP 6.6.1, as the difference of total energies with and without a core hole, corrected on a surface for the hole's periodic images. Each functional takes the same structure, which r²SCAN+rVV10 in our DFT code relaxed, mostly from a learned potential's proposal. Each element's binding energies are tied to one measured line, so the functionals' agreement on their size shows little, and it's their changes between members that test them. The runs have a frozen core, and on our test molecules r²SCAN's 2p shifts of Al, Si, P and S were on average 6 to 7% larger than all-electron PySCF's, by up to 0.6 eV, and some metals' were off by as large a share or more. A small shift whose initial- and final-state parts nearly cancel can be off by a larger one. A member with unlike atoms of an element gives the sort that its note names. Unless the quantity names an element, that atom can be of another element from one member to the next, as the one that binds comes first. Outside metals each face has its own zero, its vacuum level, so a change of binding energy between faces includes that of their potentials, and spectra wouldn't show it as it stands. Members can differ in their site and coverage, and their own records have the known errors."], "members": [{"member": "hydroxylated monoclinic ZrO₂(-111), with 4.5 bridging OH per nm²", "note": "1s of C in CHF3, bonded to H and 3 F; its own record has a doubt; its sort is unchecked against measurements. Its energy was slow to settle, probably as electrons drifted into a level that the hole pulls down, so every functional's value may include some or all of that transfer.", "r²SCAN": 297.59, "HSE06": 297.82, "PBEsol": 297.27}, {"member": "hydroxylated monoclinic HfO₂(-111), with 2.3 terminal OH and 2.3 bridging OH per nm²", "note": "1s of C in CHF3, bonded to H and 3 F; its own record has a doubt; its sort is unchecked against measurements. Its energy was slow to settle, probably as electrons drifted into a level that the hole pulls down, so every functional's value may include some or all of that transfer.", "r²SCAN": 297.68, "HSE06": 297.9, "PBEsol": 297.37}], "agreement": {"margin": 0.1, "all methods": {"on_each_member's_sign": {"agree": 2, "disagree": 0}, "on_each_pair's_order": {"agree": 0, "disagree": 0, "too_close_to_tell": 1}}, "HSE06 against r²SCAN": {"on_each_member's_sign": {"agree": 2, "disagree": 0}, "on_each_pair's_order": {"agree": 0, "disagree": 0, "too_close_to_tell": 1}, "mean_difference": 0.225, "mean_absolute_difference_as_percent_of_the_mean_size": 0.1, "mean_absolute_difference_in_changes_between_members_as_percent_of_their_mean_size": null}, "PBEsol against r²SCAN": {"on_each_member's_sign": {"agree": 2, "disagree": 0}, "on_each_pair's_order": {"agree": 0, "disagree": 0, "too_close_to_tell": 1}, "mean_difference": -0.315, "mean_absolute_difference_as_percent_of_the_mean_size": 0.1, "mean_absolute_difference_in_changes_between_members_as_percent_of_their_mean_size": null}}}, {"quantity": "shift from free CHF3's C bonded to H and 3 F, in eV", "methods_and_checks": ["Plane-wave PAW DFT in VASP 6.6.1, as the difference of total energies with and without a core hole, corrected on a surface for the hole's periodic images. Each functional takes the same structure, which r²SCAN+rVV10 in our DFT code relaxed, mostly from a learned potential's proposal. Each element's binding energies are tied to one measured line, so the functionals' agreement on their size shows little, and it's their changes between members that test them. The runs have a frozen core, and on our test molecules r²SCAN's 2p shifts of Al, Si, P and S were on average 6 to 7% larger than all-electron PySCF's, by up to 0.6 eV, and some metals' were off by as large a share or more. A small shift whose initial- and final-state parts nearly cancel can be off by a larger one. A member with unlike atoms of an element gives the sort that its note names. Unless the quantity names an element, that atom can be of another element from one member to the next, as the one that binds comes first. Outside metals each face has its own zero, its vacuum level, so a change of binding energy between faces includes that of their potentials, and spectra wouldn't show it as it stands. Members can differ in their site and coverage, and their own records have the known errors."], "members": [{"member": "hydroxylated monoclinic ZrO₂(-111), with 4.5 bridging OH per nm²", "note": "1s of C in CHF3, bonded to H and 3 F; counted from free CHF3's C bonded to H and 3 F; its own record has a doubt; its sort is unchecked against measurements. Its energy was slow to settle, probably as electrons drifted into a level that the hole pulls down, so every functional's value may include some or all of that transfer.", "r²SCAN": -1.49, "HSE06": -1.43, "PBEsol": -1.59}, {"member": "hydroxylated monoclinic HfO₂(-111), with 2.3 terminal OH and 2.3 bridging OH per nm²", "note": "1s of C in CHF3, bonded to H and 3 F; counted from free CHF3's C bonded to H and 3 F; its own record has a doubt; its sort is unchecked against measurements. Its energy was slow to settle, probably as electrons drifted into a level that the hole pulls down, so every functional's value may include some or all of that transfer.", "r²SCAN": -1.4, "HSE06": -1.35, "PBEsol": -1.49}], "agreement": {"margin": 0.1, "all methods": {"on_each_member's_sign": {"agree": 2, "disagree": 0}, "on_each_pair's_order": {"agree": 0, "disagree": 0, "too_close_to_tell": 1}}, "HSE06 against r²SCAN": {"on_each_member's_sign": {"agree": 2, "disagree": 0}, "on_each_pair's_order": {"agree": 0, "disagree": 0, "too_close_to_tell": 1}, "mean_difference": 0.055, "mean_absolute_difference_as_percent_of_the_mean_size": 3.8, "mean_absolute_difference_in_changes_between_members_as_percent_of_their_mean_size": null}, "PBEsol against r²SCAN": {"on_each_member's_sign": {"agree": 2, "disagree": 0}, "on_each_pair's_order": {"agree": 0, "disagree": 0, "too_close_to_tell": 1}, "mean_difference": -0.095, "mean_absolute_difference_as_percent_of_the_mean_size": 6.6, "mean_absolute_difference_in_changes_between_members_as_percent_of_their_mean_size": null}}}, {"quantity": "shift from the substrate's own line, of a surface atom that the species has changed, in eV", "methods_and_checks": ["Plane-wave PAW DFT in VASP 6.6.1, as the difference of total energies with and without a core hole, corrected on a surface for the hole's periodic images. Each functional takes the same structure, which r²SCAN+rVV10 in our DFT code relaxed, mostly from a learned potential's proposal. Each element's binding energies are tied to one measured line, so the functionals' agreement on their size shows little, and it's their changes between members that test them. The runs have a frozen core, and on our test molecules r²SCAN's 2p shifts of Al, Si, P and S were on average 6 to 7% larger than all-electron PySCF's, by up to 0.6 eV, and some metals' were off by as large a share or more. A small shift whose initial- and final-state parts nearly cancel can be off by a larger one. A member with unlike atoms of an element gives the sort that its note names. Unless the quantity names an element, that atom can be of another element from one member to the next, as the one that binds comes first. Outside metals each face has its own zero, its vacuum level, so a change of binding energy between faces includes that of their potentials, and spectra wouldn't show it as it stands. Members can differ in their site and coverage, and their own records have the known errors."], "members": [{"member": "hydroxylated monoclinic ZrO₂(-111), with 4.5 bridging OH per nm²", "note": "3d5/2 of surface Zr bonded to 6 O, and to F of the species; its sort is unchecked against measurements", "r²SCAN": -0.18, "HSE06": -0.18, "PBEsol": -0.15}, {"member": "hydroxylated monoclinic HfO₂(-111), with 2.3 terminal OH and 2.3 bridging OH per nm²", "note": "4f7/2 of surface Hf bonded to 6 O, and to F of the species; its sort is unchecked against measurements", "r²SCAN": 0.24, "HSE06": 0.27, "PBEsol": 0.24}], "agreement": {"margin": 0.1, "all methods": {"on_each_member's_sign": {"agree": 2, "disagree": 0}, "on_each_pair's_order": {"agree": 1, "disagree": 0}}, "HSE06 against r²SCAN": {"on_each_member's_sign": {"agree": 2, "disagree": 0}, "on_each_pair's_order": {"agree": 1, "disagree": 0}, "mean_difference": 0.015, "mean_absolute_difference_as_percent_of_the_mean_size": 7.1, "mean_absolute_difference_in_changes_between_members_as_percent_of_their_mean_size": 7.1}, "PBEsol against r²SCAN": {"on_each_member's_sign": {"agree": 2, "disagree": 0}, "on_each_pair's_order": {"agree": 1, "disagree": 0}, "mean_difference": 0.015, "mean_absolute_difference_as_percent_of_the_mean_size": 7.1, "mean_absolute_difference_in_changes_between_members_as_percent_of_their_mean_size": 7.1}}}]}